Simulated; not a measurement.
{"formula": "Zr2NiGeSi", "space_group": "C2/m", "property": "electric field gradients and quadrupole couplings", "method": {"name": "r²SCAN", "program": "our DFT code", "known_error": "In our tests on 74 crystals, 83 quadrupole couplings of various elements lay typically 10% from the measured ones, and within 25% four times in five, though small ones can be far off."}, "notes": ["The gradients are for atoms at rest. Vzz is the tensor's principal value of largest size. A coupling is the size of eQVzz/h, for the isotope's tabulated quadrupole moment Q (Stone, IAEA, INDC(NDS)-0833, 2021). A site's number counts its element's sites in the structure's order.", "The gradient at Ni is less sure than the known error says. In our repeats of gradients over 0.3 × 10²¹ V/m² that passed our other checks, our DFT code's and VASP's sizes differed by over a quarter at 17 of 48 sites of Ni and 12 of 44 of Ir, against 4% of all others.", "At Zr1, Zr2, Ni and Si, a coarser mesh of k-points may change the gradient by up to a quarter, or by 0.04 × 10²¹ V/m² where it is small."], "caution": "Some of these results are doubtful; see the notes after them.", "values": {"sites": {"Zr1": {"Vzz_1e21_V_per_m2": -1.91, "asymmetry": 0.97, "isotope": "91Zr", "quadrupole_coupling_size_MHz": 8.15, "highest_NQR_line_MHz": 2.17}, "Zr2": {"Vzz_1e21_V_per_m2": 3.65, "asymmetry": 0.62, "isotope": "91Zr", "quadrupole_coupling_size_MHz": 15.6, "highest_NQR_line_MHz": 4.38}, "Ni": {"Vzz_1e21_V_per_m2": 2.2, "asymmetry": 0.46, "isotope": "61Ni", "quadrupole_coupling_size_MHz": 8.61, "highest_NQR_line_MHz": 4.45}, "Ge": {"Vzz_1e21_V_per_m2": 8.37, "asymmetry": 0.29, "Vzz_axis": "towards a neighbouring Ge", "isotope": "73Ge", "quadrupole_coupling_size_MHz": 39.7, "highest_NQR_line_MHz": 6.57}, "Si": {"Vzz_1e21_V_per_m2": 3.51, "asymmetry": 0.33}}}, "structure": {"cell": {"a": 9.887, "b": 3.908, "c": 9.611, "beta": 118.04}, "sites": [["Zr", "4i", -0.0001, 0, 0.3292], ["Zr", "4i", 0.1893, 0, 0.1066], ["Ni", "4i", 0.2768, 0, 0.6391], ["Ge", "4i", 0.4782, 0, 0.1212], ["Si", "4i", 0.3551, 0, 0.4351]], "relaxed_in": "r²SCAN", "starting_structure": "a guess, made by putting other elements into another crystal's structure, and relaxing or resizing it with learned potentials"}, "ground_state": {"method": "r²SCAN", "program": "our DFT code", "energy_above_hull_meV_per_atom": 0, "magnetic_order": "none"}, "notes_on_the_results": {"notes": ["By Löwdin's projections, Ge's p orbital along the axis of Vzz holds 0.93 electrons, and the two across it 1.12 each on average. These counts move charge from anions to cations, so they compare only between sites with like neighbours, and to about 0.03 electron. In our tests an imbalance of under 0.2 electron followed the gradient poorly.", "Where the asymmetry is near 1, Vzz's sign and axis say little."]}, "run_times": {"this_property": ["Our DFT code, r²SCAN single point with electric field gradients, 2 runs (10 atoms): 19 s (1,200 k-points) and 38 s (2,688 k-points) on 16 vCPUs (AMD EPYC).", "Our DFT code, r²SCAN single point (10 atoms, 540 k-points): 17 s on 16 vCPUs (AMD EPYC).", "Together these used 20 vCPU-minutes."]}}